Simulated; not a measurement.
{"material": "amorphous Ga₀.₉La₀.₁O₁.₀₉N₀.₂₇ on 4H-SiC", "family": "amorphous insulators on GaN and silicon carbide", "design": {"channel": "4H-SiC", "host": "Ga", "guest": "La", "share": 0.1, "nitrogen": 0.2}, "what": "one periodic stack of amorphous Ga₀.₉La₀.₁O₁.₀₉N₀.₂₇ and 4H-SiC(0001), with two interfaces", "formula": "Ga45La5C120H24N16O63Si120", "method": "Quenched from the melt with the learned potential PET-MAD, and partly relaxed in r²SCAN with the channel's inner planes held. The barriers use this stack's line-up, HSE06 edges for the channel, and dielectric-dependent PBE0 edges for the vibrating glass. The channel is two mirrored halves, whose backs are capped with hydrogen and face each other across a gap.", "check_against_measurements": {"summary": "Barriers for holes were compared with 18 photoemission values from three groups, mostly of simple oxides on GaN. A change of insulator within one group's values was 0.63 eV off, against 1.03 eV for predicting no change, but among the metal oxides alone it was hardly better than predicting no change. Barriers for electrons failed the same check (1.6 eV off, no better than no change), and oxynitrides, the interface's own dipole and the other properties are unchecked.", "properties": {"barrier for holes": {"bar": "missed, with an error in a change of 0.63 eV, where 0.5 was allowed and predicting no change gives 1.03", "least_change_taken_as_resolved": "0.65 eV"}}, "failed": {"barrier for electrons": "an error in a change of 1.63 eV, against a bar of 0.50 and 1.60 for predicting no change"}}, "known_limit": "Against 12 measured cases on GaN and SiC, ten of this method's conduction edges were within about 0.8 eV, as often high as low. MgO's was about 3 eV too low, and that of an oxide of Al and Ti 1.5 eV too high. So a change in the barrier for electrons between insulators was no better than predicting none.", "caveats": ["By our own rule, a cell is partly crystallised if its cations' strongest Bragg peak is over half a perfect crystal's. Glassy ones have 0.15 to 0.4 of it, and some lie between.", "The hybrid's gaps of these glasses can miss those of real films by about 2 eV either way. Silica's is 9.9 eV against a measured 8.9 (Afanas'ev and Stesmans, 2000), and MgO's barriers on GaN are 2.3 eV for holes and 0.1 for electrons, against a measured 1.2 and 2.8 (Supardan and colleagues, 2019)."], "quench_ps": 13.8, "partly_crystallised": false, "strongest_bragg_peak_of_the_cations": 0.228, "barriers_ev": {"electrons": -0.591, "holes": 1.474}, "r2scan_gap_at_one_k_point_ev": 1.318, "largest_force_left_ev_angstrom": 0.092, "structure_from_learned_potential": {"lattice_angstrom": [[9.228, 5.328, 0.0], [-9.228, 5.328, 0.0], [0.0, 0.0, 46.67]], "sites_fractional": [["Si", 0.0003, 0.5029, 0.5866], ["Si", 0.1622, 0.8343, 0.5884], ["Si", 0.9955, 0.9953, 0.5874], ["Si", 0.1704, 0.3401, 0.5879], ["Si", 0.3322, 0.6724, 0.5857], ["Si", 0.3276, 0.1656, 0.5885], ["Si", 0.4975, 0.503, 0.5869], ["Si", 0.6662, 0.8321, 0.5873], ["Si", 0.4964, 0.0027, 0.5863], ["Si", 0.6616, 0.3337, 0.5872], ["Si", 0.8303, 0.6658, 0.5871], ["Si", 0.8334, 0.1645, 0.589], ["C", 0.1646, 0.6697, 0.5735], ["C", 0.3285, 0.0004, 0.5737], ["C", 0.1627, 0.1678, 0.5748], ["C", 0.3332, 0.5042, 0.5733], ["C", 0.5012, 0.8367, 0.5736], ["C", 0.4955, 0.3337, 0.5746], ["C", 0.665, 0.666, 0.5734], ["C", 0.8316, 0.9994, 0.5741], ["C", 0.667, 0.1687, 0.5742], ["C", 0.8308, 0.4994, 0.5739], ["C", 0.9969, 0.8315, 0.5736], ["C", 0.0001, 0.3343, 0.5746], ["Si", 0.1661, 0.6674, 0.5331], ["Si", 0.332, 1.0, 0.5334], ["Si", 0.1658, 0.1668, 0.5338], ["Si", 0.3332, 0.5005, 0.533], ["Si", 0.5005, 0.8341, 0.5332], ["Si", 0.4991, 0.3331, 0.5336], ["Si", 0.6665, 0.6666, 0.5331], ["Si", 0.833, 0.0002, 0.5335], ["Si", 0.6672, 0.1672, 0.5336], ["Si", 0.8328, 0.4997, 0.5333], ["Si", 0.9997, 0.833, 0.5333], ["Si", 0.9999, 0.3331, 0.5337], ["C", 0.1667, 0.5, 0.5199], ["C", 0.3333, 0.8333, 0.5199], ["C", 0.1667, 1.0, 0.5199], ["C", 0.3333, 0.3333, 0.5199], ["C", 0.5, 0.6667, 0.5199], ["C", 0.5, 0.1667, 0.5199], ["C", 0.6667, 0.5, 0.5199], ["C", 0.8333, 0.8333, 0.5199], ["C", 0.6667, 1.0, 0.5199], ["C", 0.8333, 0.3333, 0.5199], ["C", 0.0, 0.6667, 0.5199], ["C", 0.0, 0.1667, 0.5199], ["Si", 0.1667, 0.5, 0.4793], ["Si", 0.3333, 0.8333, 0.4793], ["Si", 0.1667, 1.0, 0.4793], ["Si", 0.3333, 0.3333, 0.4793], ["Si", 0.5, 0.6667, 0.4793], ["Si", 0.5, 0.1667, 0.4793], ["Si", 0.6667, 0.5, 0.4793], ["Si", 0.8333, 0.8333, 0.4793], ["Si", 0.6667, 1.0, 0.4793], ["Si", 0.8333, 0.3333, 0.4793], ["Si", 0.0, 0.6667, 0.4793], ["Si", 0.0, 0.1667, 0.4793], ["C", 0.1667, 0.6667, 0.4658], ["C", 0.3333, 0.0, 0.4658], ["C", 0.1667, 0.1667, 0.4658], ["C", 0.3333, 0.5, 0.4658], ["C", 0.5, 0.8333, 0.4658], ["C", 0.5, 0.3333, 0.4658], ["C", 0.6667, 0.6667, 0.4658], ["C", 0.8333, 0.0, 0.4658], ["C", 0.6667, 0.1667, 0.4658], ["C", 0.8333, 0.5, 0.4658], ["C", 0.0, 0.8333, 0.4658], ["C", 0.0, 0.3333, 0.4658], ["Si", 0.1667, 0.6667, 0.4253], ["Si", 0.3333, 0.0, 0.4253], ["Si", 0.1667, 0.1667, 0.4253], ["Si", 0.3333, 0.5, 0.4253], ["Si", 0.5, 0.8333, 0.4253], ["Si", 0.5, 0.3333, 0.4253], ["Si", 0.6667, 0.6667, 0.4253], ["Si", 0.8333, 0.0, 0.4253], ["Si", 0.6667, 0.1667, 0.4253], ["Si", 0.8333, 0.5, 0.4253], ["Si", 0.0, 0.8333, 0.4253], ["Si", 0.0, 0.3333, 0.4253], ["C", 1.0, 0.5, 0.412], ["C", 0.1667, 0.8333, 0.412], ["C", 0.0, 0.0, 0.412], ["C", 0.1667, 0.3333, 0.412], ["C", 0.3333, 0.6667, 0.412], ["C", 0.3333, 0.1667, 0.412], ["C", 0.5, 0.5, 0.412], ["C", 0.6667, 0.8333, 0.412], ["C", 0.5, 1.0, 0.412], ["C", 0.6667, 0.3333, 0.412], ["C", 0.8333, 0.6667, 0.412], ["C", 0.8333, 0.1667, 0.412], ["Si", 1.0, 0.5, 0.3714], ["Si", 0.1667, 0.8333, 0.3714], ["Si", 0.0, 0.0, 0.3714], ["Si", 0.1667, 0.3333, 0.3714], ["Si", 0.3333, 0.6667, 0.3714], ["Si", 0.3333, 0.1667, 0.3714], ["Si", 0.5, 0.5, 0.3714], ["Si", 0.6667, 0.8333, 0.3714], ["Si", 0.5, 1.0, 0.3714], ["Si", 0.6667, 0.3333, 0.3714], ["Si", 0.8333, 0.6667, 0.3714], ["Si", 0.8333, 0.1667, 0.3714], ["C", 0.1667, 0.6667, 0.3579], ["C", 0.3333, 0.0, 0.3579], ["C", 0.1667, 0.1667, 0.3579], ["C", 0.3333, 0.5, 0.3579], ["C", 0.5, 0.8333, 0.3579], ["C", 0.5, 0.3333, 0.3579], ["C", 0.6667, 0.6667, 0.3579], ["C", 0.8333, 0.0, 0.3579], ["C", 0.6667, 0.1667, 0.3579], ["C", 0.8333, 0.5, 0.3579], ["C", 0.0, 0.8333, 0.3579], ["C", 0.0, 0.3333, 0.3579], ["H", 0.1667, 0.6667, 0.3349], ["H", 0.3333, 0.0, 0.3349], ["H", 0.1667, 0.1667, 0.3349], ["H", 0.3333, 0.5, 0.3349], ["H", 0.5, 0.8333, 0.3349], ["H", 0.5, 0.3333, 0.3349], ["H", 0.6667, 0.6667, 0.3349], ["H", 0.8333, 0.0, 0.3349], ["H", 0.6667, 0.1667, 0.3349], ["H", 0.8333, 0.5, 0.3349], ["H", 0.0, 0.8333, 0.3349], ["H", 0.0, 0.3333, 0.3349], ["Si", 0.002, 0.5039, 0.9983], ["Si", 0.169, 0.8336, 0.9998], ["Si", 0.0006, 0.9993, 0.001], ["Si", 0.1705, 0.3345, 0.9993], ["Si", 0.3358, 0.6664, 0.9975], ["Si", 0.3328, 0.1639, 0.998], ["Si", 0.5049, 0.4992, 0.9993], ["Si", 0.6702, 0.8415, 0.9985], ["Si", 0.5065, 0.0058, 0.0027], ["Si", 0.6699, 0.3362, 0.9994], ["Si", 0.8396, 0.6699, 0.0009], ["Si", 0.8382, 0.1699, 0.9999], ["C", 0.1699, 0.6675, 0.0126], ["C", 0.3349, 0.0008, 0.0138], ["C", 0.1693, 0.1672, 0.0135], ["C", 0.3384, 0.5017, 0.0131], ["C", 0.5017, 0.8345, 0.0136], ["C", 0.5006, 0.3317, 0.0127], ["C", 0.6699, 0.6714, 0.0125], ["C", 0.835, 0.0023, 0.0141], ["C", 0.6727, 0.1723, 0.0146], ["C", 0.8348, 0.5007, 0.0145], ["C", 0.0053, 0.8357, 0.0146], ["C", 0.0048, 0.3384, 0.013], ["Si", 0.1674, 0.6664, 0.0531], ["Si", 0.3328, 0.0001, 0.0538], ["Si", 0.1675, 0.167, 0.0535], ["Si", 0.3342, 0.5005, 0.0532], ["Si", 0.5001, 0.8328, 0.0536], ["Si", 0.4998, 0.3328, 0.0533], ["Si", 0.6674, 0.6677, 0.0533], ["Si", 0.8332, 0.0003, 0.0538], ["Si", 0.6684, 0.1683, 0.0542], ["Si", 0.8336, 0.5001, 0.0539], ["Si", 0.0007, 0.8332, 0.0542], ["Si", 0.0009, 0.3347, 0.0533], ["C", 0.1667, 0.5, 0.0673], ["C", 0.3333, 0.8333, 0.0673], ["C", 0.1667, 1.0, 0.0673], ["C", 0.3333, 0.3333, 0.0673], ["C", 0.5, 0.6667, 0.0673], ["C", 0.5, 0.1667, 0.0673], ["C", 0.6667, 0.5, 0.0673], ["C", 0.8333, 0.8333, 0.0673], ["C", 0.6667, 1.0, 0.0673], ["C", 0.8333, 0.3333, 0.0673], ["C", 0.0, 0.6667, 0.0673], ["C", 0.0, 0.1667, 0.0673], ["Si", 0.1667, 0.5, 0.1079], ["Si", 0.3333, 0.8333, 0.1079], ["Si", 0.1667, 1.0, 0.1079], ["Si", 0.3333, 0.3333, 0.1079], ["Si", 0.5, 0.6667, 0.1079], ["Si", 0.5, 0.1667, 0.1079], ["Si", 0.6667, 0.5, 0.1079], ["Si", 0.8333, 0.8333, 0.1079], ["Si", 0.6667, 1.0, 0.1079], ["Si", 0.8333, 0.3333, 0.1079], ["Si", 0.0, 0.6667, 0.1079], ["Si", 0.0, 0.1667, 0.1079], ["C", 0.1667, 0.6667, 0.1214], ["C", 0.3333, 0.0, 0.1214], ["C", 0.1667, 0.1667, 0.1214], ["C", 0.3333, 0.5, 0.1214], ["C", 0.5, 0.8333, 0.1214], ["C", 0.5, 0.3333, 0.1214], ["C", 0.6667, 0.6667, 0.1214], ["C", 0.8333, 0.0, 0.1214], ["C", 0.6667, 0.1667, 0.1214], ["C", 0.8333, 0.5, 0.1214], ["C", 0.0, 0.8333, 0.1214], ["C", 0.0, 0.3333, 0.1214], ["Si", 0.1667, 0.6667, 0.1619], ["Si", 0.3333, 0.0, 0.1619], ["Si", 0.1667, 0.1667, 0.1619], ["Si", 0.3333, 0.5, 0.1619], ["Si", 0.5, 0.8333, 0.1619], ["Si", 0.5, 0.3333, 0.1619], ["Si", 0.6667, 0.6667, 0.1619], ["Si", 0.8333, 0.0, 0.1619], ["Si", 0.6667, 0.1667, 0.1619], ["Si", 0.8333, 0.5, 0.1619], ["Si", 0.0, 0.8333, 0.1619], ["Si", 0.0, 0.3333, 0.1619], ["C", 1.0, 0.5, 0.1752], ["C", 0.1667, 0.8333, 0.1752], ["C", 0.0, 0.0, 0.1752], ["C", 0.1667, 0.3333, 0.1752], ["C", 0.3333, 0.6667, 0.1752], ["C", 0.3333, 0.1667, 0.1752], ["C", 0.5, 0.5, 0.1752], ["C", 0.6667, 0.8333, 0.1752], ["C", 0.5, 1.0, 0.1752], ["C", 0.6667, 0.3333, 0.1752], ["C", 0.8333, 0.6667, 0.1752], ["C", 0.8333, 0.1667, 0.1752], ["Si", 1.0, 0.5, 0.2158], ["Si", 0.1667, 0.8333, 0.2158], ["Si", 0.0, 0.0, 0.2158], ["Si", 0.1667, 0.3333, 0.2158], ["Si", 0.3333, 0.6667, 0.2158], ["Si", 0.3333, 0.1667, 0.2158], ["Si", 0.5, 0.5, 0.2158], ["Si", 0.6667, 0.8333, 0.2158], ["Si", 0.5, 1.0, 0.2158], ["Si", 0.6667, 0.3333, 0.2158], ["Si", 0.8333, 0.6667, 0.2158], ["Si", 0.8333, 0.1667, 0.2158], ["C", 0.1667, 0.6667, 0.2293], ["C", 0.3333, 0.0, 0.2293], ["C", 0.1667, 0.1667, 0.2293], ["C", 0.3333, 0.5, 0.2293], ["C", 0.5, 0.8333, 0.2293], ["C", 0.5, 0.3333, 0.2293], ["C", 0.6667, 0.6667, 0.2293], ["C", 0.8333, 0.0, 0.2293], ["C", 0.6667, 0.1667, 0.2293], ["C", 0.8333, 0.5, 0.2293], ["C", 0.0, 0.8333, 0.2293], ["C", 0.0, 0.3333, 0.2293], ["H", 0.1667, 0.6667, 0.2522], ["H", 0.3333, 0.0, 0.2522], ["H", 0.1667, 0.1667, 0.2522], ["H", 0.3333, 0.5, 0.2522], ["H", 0.5, 0.8333, 0.2522], ["H", 0.5, 0.3333, 0.2522], ["H", 0.6667, 0.6667, 0.2522], ["H", 0.8333, 0.0, 0.2522], ["H", 0.6667, 0.1667, 0.2522], ["H", 0.8333, 0.5, 0.2522], ["H", 0.0, 0.8333, 0.2522], ["H", 0.0, 0.3333, 0.2522], ["O", 0.7542, 0.0745, 0.8069], ["O", 0.4855, 0.7367, 0.8435], ["O", 0.5231, 0.6281, 0.9098], ["Ga", 0.5511, 0.6088, 0.7769], ["Ga", 0.2687, 0.7007, 0.929], ["Ga", 0.1061, 0.11, 0.7757], ["Ga", 0.8451, 0.3323, 0.9475], ["O", 0.166, 0.8305, 0.9644], ["O", 0.566, 0.955, 0.7065], ["La", 0.6094, 0.9571, 0.6558], ["Ga", 0.8269, 0.7115, 0.7081], ["Ga", 0.4042, 0.3002, 0.8064], ["O", 0.4598, 0.9866, 0.8243], ["Ga", 0.8812, 0.2159, 0.7827], ["N", 0.2942, 0.1293, 0.7834], ["O", 0.8256, 0.7766, 0.671], ["O", 0.8924, 0.6223, 0.8285], ["Ga", 0.665, 0.661, 0.645], ["Ga", 0.4567, 0.8185, 0.8101], ["N", 0.8171, 0.54, 0.725], ["O", 0.0491, 0.1149, 0.9188], ["O", 0.119, 0.9948, 0.6734], ["N", 0.9573, 0.9292, 0.7908], ["N", 0.1921, 0.5525, 0.9023], ["N", 0.0036, 0.4138, 0.7174], ["Ga", 0.2934, 0.3669, 0.7387], ["O", 0.6802, 0.3449, 0.9645], ["O", 0.7498, 0.0168, 0.9142], ["O", 0.3322, 0.3245, 0.9111], ["O", 0.2804, 0.681, 0.7951], ["O", 0.9873, 0.9775, 0.6224], ["O", 0.6872, 0.0389, 0.8638], ["Ga", 0.462, 0.552, 0.8413], ["O", 0.6683, 0.3395, 0.6229], ["Ga", 0.5209, 0.5779, 0.7002], ["Ga", 0.8395, 0.3348, 0.6357], ["O", 0.9906, 0.9858, 0.9668], ["O", 0.0962, 0.5002, 0.8276], ["La", 0.7028, 0.829, 0.8747], ["Ga", 0.2527, 0.7614, 0.7609], ["N", 0.1326, 0.1755, 0.7341], ["O", 0.2764, 0.7207, 0.7231], ["Ga", 0.6493, 0.1238, 0.8339], ["Ga", 0.4114, 0.1004, 0.7554], ["O", 0.3334, 0.8527, 0.6672], ["Ga", 0.9906, 0.8141, 0.6485], ["N", 0.9879, 0.5147, 0.9617], ["O", 0.464, 0.1336, 0.6709], ["O", 0.1743, 0.3275, 0.965], ["Ga", 0.1673, 0.6823, 0.6483], ["Ga", 0.7074, 0.4601, 0.8318], ["Ga", 0.8019, 0.187, 0.8881], ["O", 0.2867, 0.4361, 0.8615], ["O", 0.5841, 0.7978, 0.7824], ["O", 0.5081, 0.6724, 0.6667], ["O", 0.9987, 0.5054, 0.6221], ["Ga", 0.302, 0.0165, 0.8171], ["N", 0.6686, 0.8515, 0.9613], ["O", 0.1938, 0.5378, 0.6665], ["O", 0.8701, 0.3762, 0.7787], ["Ga", 0.9344, 0.7727, 0.7666], ["Ga", 0.8861, 0.0435, 0.9437], ["O", 0.1946, 0.3605, 0.6233], ["O", 0.7621, 0.2996, 0.9115], ["Ga", 0.7704, 0.9079, 0.7991], ["N", 0.836, 0.1677, 0.9638], ["O", 0.6668, 0.8217, 0.6223], ["O", 0.4074, 0.9363, 0.7692], ["Ga", 0.0677, 0.6477, 0.8122], ["O", 0.7366, 0.6317, 0.7719], ["Ga", 0.2115, 0.467, 0.796], ["Ga", 0.3432, 0.5408, 0.6428], ["Ga", 0.2116, 0.2115, 0.9419], ["Ga", 0.3281, 0.0097, 0.6438], ["O", 0.7708, 0.3349, 0.6718], ["O", 0.5992, 0.5119, 0.8573], ["O", 0.511, 0.0264, 0.9683], ["N", 0.3487, 0.6603, 0.9615], ["O", 0.8228, 0.6673, 0.6225], ["O", 0.522, 0.5041, 0.9643], ["Ga", 0.6559, 0.4336, 0.7544], ["Ga", 0.1177, 0.469, 0.8661], ["O", 0.3198, 0.1594, 0.6233], ["Ga", 0.3377, 0.9908, 0.9467], ["O", 0.4964, 0.4787, 0.7439], ["O", 0.011, 0.6599, 0.6732], ["O", 0.9712, 0.8599, 0.7296], ["N", 0.838, 0.1645, 0.6263], ["Ga", 0.5837, 0.9535, 0.9392], ["O", 0.2283, 0.4789, 0.7559], ["N", 0.3982, 0.8996, 0.9203], ["O", 0.8658, 0.0743, 0.6938], ["O", 0.0694, 0.2533, 0.7935], ["O", 0.9863, 0.2731, 0.8728], ["O", 0.3327, 0.1783, 0.8394], ["O", 0.8327, 0.0935, 0.7493], ["O", 0.4955, 0.517, 0.6225], ["Ga", 0.7187, 0.9471, 0.7213], ["O", 0.3268, 0.6776, 0.6208], ["O", 0.8106, 0.6183, 0.9222], ["O", 0.7133, 0.3039, 0.8472], ["N", 0.0527, 0.6829, 0.7712], ["O", 0.5728, 0.2496, 0.7418], ["O", 0.1419, 0.8429, 0.8263], ["O", 0.963, 0.93, 0.8631], ["Ga", 0.9458, 0.8252, 0.8303], ["La", 0.1375, 0.1633, 0.8718], ["Ga", 0.5868, 0.3192, 0.6629], ["Ga", 0.9722, 0.2169, 0.722], ["Ga", 0.3735, 0.9036, 0.7047], ["Ga", 0.5216, 0.6652, 0.9488], ["O", 0.6033, 0.492, 0.6753], ["Ga", 0.3293, 0.4923, 0.9012], ["Ga", 0.9537, 0.5044, 0.7495], ["O", 0.7455, 0.7822, 0.8282], ["O", 0.29, 0.9961, 0.7237], ["La", 0.0471, 0.1578, 0.6539], ["O", 0.3203, 0.453, 0.7024], ["O", 0.5999, 0.38, 0.7979], ["N", 0.3262, 0.1491, 0.9611], ["O", 0.4855, 0.0054, 0.621], ["Ga", 0.9139, 0.6443, 0.9542], ["Ga", 0.8975, 0.4872, 0.6937], ["N", 0.1564, 0.8338, 0.6258], ["Ga", 0.1339, 0.0156, 0.7125], ["Ga", 0.202, 0.5389, 0.7068], ["O", 0.6705, 0.7479, 0.7195], ["N", 0.3987, 0.4781, 0.8037], ["La", 0.607, 0.419, 0.9162]]}, "structure_after_r2scan": {"lattice_angstrom": [[9.228, 5.328, 0.0], [-9.228, 5.328, 0.0], [0.0, 0.0, 46.67]], "sites_fractional": [["Si", 0.0013, 0.5016, 0.5862], ["Si", 0.1636, 0.8327, 0.5881], ["Si", 0.996, 0.9939, 0.5868], ["Si", 0.1708, 0.3384, 0.5874], ["Si", 0.3327, 0.6706, 0.5856], ["Si", 0.328, 0.1638, 0.5885], ["Si", 0.4986, 0.5016, 0.5865], ["Si", 0.6666, 0.8311, 0.587], ["Si", 0.4965, 0.0014, 0.5863], ["Si", 0.663, 0.3327, 0.5869], ["Si", 0.8307, 0.6646, 0.5865], ["Si", 0.8344, 0.1631, 0.5886], ["C", 0.1655, 0.6683, 0.5734], ["C", 0.3293, 0.9994, 0.5736], ["C", 0.1633, 0.1664, 0.5747], ["C", 0.3341, 0.5031, 0.5732], ["C", 0.5013, 0.8355, 0.5736], ["C", 0.4962, 0.3323, 0.5747], ["C", 0.6654, 0.6651, 0.5732], ["C", 0.8321, 0.9979, 0.5738], ["C", 0.6672, 0.1673, 0.5742], ["C", 0.8317, 0.4986, 0.5737], ["C", 0.9981, 0.8303, 0.5734], ["C", 0.0007, 0.3333, 0.5743], ["Si", 0.1663, 0.6672, 0.5331], ["Si", 0.3321, 0.9997, 0.5334], ["Si", 0.1658, 0.1665, 0.5337], ["Si", 0.3333, 0.5003, 0.533], ["Si", 0.5006, 0.8339, 0.5332], ["Si", 0.4992, 0.3328, 0.5336], ["Si", 0.6665, 0.6664, 0.533], ["Si", 0.833, 0.9999, 0.5334], ["Si", 0.6671, 0.1669, 0.5336], ["Si", 0.833, 0.4996, 0.5332], ["Si", 0.9999, 0.8327, 0.5332], ["Si", 0.0, 0.3328, 0.5336], ["C", 0.1667, 0.5, 0.5199], ["C", 0.3333, 0.8333, 0.5199], ["C", 0.1667, 1.0, 0.5199], ["C", 0.3333, 0.3333, 0.5199], ["C", 0.5, 0.6667, 0.5199], ["C", 0.5, 0.1667, 0.5199], ["C", 0.6667, 0.5, 0.5199], ["C", 0.8333, 0.8333, 0.5199], ["C", 0.6667, 1.0, 0.5199], ["C", 0.8333, 0.3333, 0.5199], ["C", 0.0, 0.6667, 0.5199], ["C", 0.0, 0.1667, 0.5199], ["Si", 0.1667, 0.5, 0.4793], ["Si", 0.3333, 0.8333, 0.4793], ["Si", 0.1667, 1.0, 0.4793], ["Si", 0.3333, 0.3333, 0.4793], ["Si", 0.5, 0.6667, 0.4793], ["Si", 0.5, 0.1667, 0.4793], ["Si", 0.6667, 0.5, 0.4793], ["Si", 0.8333, 0.8333, 0.4793], ["Si", 0.6667, 1.0, 0.4793], ["Si", 0.8333, 0.3333, 0.4793], ["Si", 0.0, 0.6667, 0.4793], ["Si", 0.0, 0.1667, 0.4793], ["C", 0.1667, 0.6667, 0.4658], ["C", 0.3333, 0.0, 0.4658], ["C", 0.1667, 0.1667, 0.4658], ["C", 0.3333, 0.5, 0.4658], ["C", 0.5, 0.8333, 0.4658], ["C", 0.5, 0.3333, 0.4658], ["C", 0.6667, 0.6667, 0.4658], ["C", 0.8333, 0.0, 0.4658], ["C", 0.6667, 0.1667, 0.4658], ["C", 0.8333, 0.5, 0.4658], ["C", 0.0, 0.8333, 0.4658], ["C", 0.0, 0.3333, 0.4658], ["Si", 0.1667, 0.6667, 0.4253], ["Si", 0.3333, 0.0, 0.4253], ["Si", 0.1667, 0.1667, 0.4253], ["Si", 0.3333, 0.5, 0.4253], ["Si", 0.5, 0.8333, 0.4253], ["Si", 0.5, 0.3333, 0.4253], ["Si", 0.6667, 0.6667, 0.4253], ["Si", 0.8333, 0.0, 0.4253], ["Si", 0.6667, 0.1667, 0.4253], ["Si", 0.8333, 0.5, 0.4253], ["Si", 0.0, 0.8333, 0.4253], ["Si", 0.0, 0.3333, 0.4253], ["C", 1.0, 0.5, 0.412], ["C", 0.1667, 0.8333, 0.412], ["C", 0.0, 0.0, 0.412], ["C", 0.1667, 0.3333, 0.412], ["C", 0.3333, 0.6667, 0.412], ["C", 0.3333, 0.1667, 0.412], ["C", 0.5, 0.5, 0.412], ["C", 0.6667, 0.8333, 0.412], ["C", 0.5, 1.0, 0.412], ["C", 0.6667, 0.3333, 0.412], ["C", 0.8333, 0.6667, 0.412], ["C", 0.8333, 0.1667, 0.412], ["Si", 1.0, 0.5, 0.3714], ["Si", 0.1667, 0.8333, 0.3714], ["Si", 0.0, 0.0, 0.3714], ["Si", 0.1667, 0.3333, 0.3714], ["Si", 0.3333, 0.6667, 0.3714], ["Si", 0.3333, 0.1667, 0.3714], ["Si", 0.5, 0.5, 0.3714], ["Si", 0.6667, 0.8333, 0.3714], ["Si", 0.5, 1.0, 0.3714], ["Si", 0.6667, 0.3333, 0.3714], ["Si", 0.8333, 0.6667, 0.3714], ["Si", 0.8333, 0.1667, 0.3714], ["C", 0.1667, 0.6667, 0.3579], ["C", 0.3333, 0.0, 0.3579], ["C", 0.1667, 0.1667, 0.3579], ["C", 0.3333, 0.5, 0.3579], ["C", 0.5, 0.8333, 0.3579], ["C", 0.5, 0.3333, 0.3579], ["C", 0.6667, 0.6667, 0.3579], ["C", 0.8333, 0.0, 0.3579], ["C", 0.6667, 0.1667, 0.3579], ["C", 0.8333, 0.5, 0.3579], ["C", 0.0, 0.8333, 0.3579], ["C", 0.0, 0.3333, 0.3579], ["H", 0.1667, 0.6667, 0.3349], ["H", 0.3333, 0.0, 0.3349], ["H", 0.1667, 0.1667, 0.3349], ["H", 0.3333, 0.5, 0.3349], ["H", 0.5, 0.8333, 0.3349], ["H", 0.5, 0.3333, 0.3349], ["H", 0.6667, 0.6667, 0.3349], ["H", 0.8333, 0.0, 0.3349], ["H", 0.6667, 0.1667, 0.3349], ["H", 0.8333, 0.5, 0.3349], ["H", 0.0, 0.8333, 0.3349], ["H", 0.0, 0.3333, 0.3349], ["Si", 0.0036, 0.5011, 0.9987], ["Si", 0.1677, 0.8303, 0.9998], ["Si", 0.9987, 0.9996, 0.0005], ["Si", 0.1689, 0.3319, 0.9991], ["Si", 0.3358, 0.6659, 0.9968], ["Si", 0.3318, 0.161, 0.9983], ["Si", 0.5014, 0.4957, 0.9997], ["Si", 0.6696, 0.8416, 0.9987], ["Si", 0.5035, 0.0023, 0.0033], ["Si", 0.6653, 0.3315, 0.9995], ["Si", 0.8322, 0.6657, 0.0076], ["Si", 0.834, 0.1665, 0.9998], ["C", 0.1691, 0.666, 0.0123], ["C", 0.3314, 0.997, 0.0137], ["C", 0.1678, 0.1647, 0.0133], ["C", 0.3362, 0.5, 0.0125], ["C", 0.5005, 0.8325, 0.0136], ["C", 0.4989, 0.3296, 0.0127], ["C", 0.6664, 0.6688, 0.0129], ["C", 0.8344, 0.0013, 0.014], ["C", 0.6704, 0.1702, 0.0146], ["C", 0.8336, 0.4987, 0.0137], ["C", 0.0017, 0.8324, 0.0135], ["C", 0.0023, 0.3347, 0.0127], ["Si", 0.1681, 0.6664, 0.0532], ["Si", 0.3325, 0.9992, 0.054], ["Si", 0.1672, 0.1669, 0.0535], ["Si", 0.3336, 0.4999, 0.0531], ["Si", 0.4999, 0.8326, 0.0537], ["Si", 0.4988, 0.3318, 0.0535], ["Si", 0.6658, 0.6674, 0.0544], ["Si", 0.833, 0.0008, 0.0539], ["Si", 0.6678, 0.1677, 0.0543], ["Si", 0.8331, 0.4991, 0.0546], ["Si", 0.0009, 0.8335, 0.0548], ["Si", 0.0008, 0.3337, 0.0533], ["C", 0.1667, 0.5, 0.0673], ["C", 0.3333, 0.8333, 0.0673], ["C", 0.1667, 1.0, 0.0673], ["C", 0.3333, 0.3333, 0.0673], ["C", 0.5, 0.6667, 0.0673], ["C", 0.5, 0.1667, 0.0673], ["C", 0.6667, 0.5, 0.0673], ["C", 0.8333, 0.8333, 0.0673], ["C", 0.6667, 1.0, 0.0673], ["C", 0.8333, 0.3333, 0.0673], ["C", 0.0, 0.6667, 0.0673], ["C", 0.0, 0.1667, 0.0673], ["Si", 0.1667, 0.5, 0.1079], ["Si", 0.3333, 0.8333, 0.1079], ["Si", 0.1667, 1.0, 0.1079], ["Si", 0.3333, 0.3333, 0.1079], ["Si", 0.5, 0.6667, 0.1079], ["Si", 0.5, 0.1667, 0.1079], ["Si", 0.6667, 0.5, 0.1079], ["Si", 0.8333, 0.8333, 0.1079], ["Si", 0.6667, 1.0, 0.1079], ["Si", 0.8333, 0.3333, 0.1079], ["Si", 0.0, 0.6667, 0.1079], ["Si", 0.0, 0.1667, 0.1079], ["C", 0.1667, 0.6667, 0.1214], ["C", 0.3333, 0.0, 0.1214], ["C", 0.1667, 0.1667, 0.1214], ["C", 0.3333, 0.5, 0.1214], ["C", 0.5, 0.8333, 0.1214], ["C", 0.5, 0.3333, 0.1214], ["C", 0.6667, 0.6667, 0.1214], ["C", 0.8333, 0.0, 0.1214], ["C", 0.6667, 0.1667, 0.1214], ["C", 0.8333, 0.5, 0.1214], ["C", 0.0, 0.8333, 0.1214], ["C", 0.0, 0.3333, 0.1214], ["Si", 0.1667, 0.6667, 0.1619], ["Si", 0.3333, 0.0, 0.1619], ["Si", 0.1667, 0.1667, 0.1619], ["Si", 0.3333, 0.5, 0.1619], ["Si", 0.5, 0.8333, 0.1619], ["Si", 0.5, 0.3333, 0.1619], ["Si", 0.6667, 0.6667, 0.1619], ["Si", 0.8333, 0.0, 0.1619], ["Si", 0.6667, 0.1667, 0.1619], ["Si", 0.8333, 0.5, 0.1619], ["Si", 0.0, 0.8333, 0.1619], ["Si", 0.0, 0.3333, 0.1619], ["C", 1.0, 0.5, 0.1752], ["C", 0.1667, 0.8333, 0.1752], ["C", 0.0, 0.0, 0.1752], ["C", 0.1667, 0.3333, 0.1752], ["C", 0.3333, 0.6667, 0.1752], ["C", 0.3333, 0.1667, 0.1752], ["C", 0.5, 0.5, 0.1752], ["C", 0.6667, 0.8333, 0.1752], ["C", 0.5, 1.0, 0.1752], ["C", 0.6667, 0.3333, 0.1752], ["C", 0.8333, 0.6667, 0.1752], ["C", 0.8333, 0.1667, 0.1752], ["Si", 1.0, 0.5, 0.2158], ["Si", 0.1667, 0.8333, 0.2158], ["Si", 0.0, 0.0, 0.2158], ["Si", 0.1667, 0.3333, 0.2158], ["Si", 0.3333, 0.6667, 0.2158], ["Si", 0.3333, 0.1667, 0.2158], ["Si", 0.5, 0.5, 0.2158], ["Si", 0.6667, 0.8333, 0.2158], ["Si", 0.5, 1.0, 0.2158], ["Si", 0.6667, 0.3333, 0.2158], ["Si", 0.8333, 0.6667, 0.2158], ["Si", 0.8333, 0.1667, 0.2158], ["C", 0.1667, 0.6667, 0.2293], ["C", 0.3333, 0.0, 0.2293], ["C", 0.1667, 0.1667, 0.2293], ["C", 0.3333, 0.5, 0.2293], ["C", 0.5, 0.8333, 0.2293], ["C", 0.5, 0.3333, 0.2293], ["C", 0.6667, 0.6667, 0.2293], ["C", 0.8333, 0.0, 0.2293], ["C", 0.6667, 0.1667, 0.2293], ["C", 0.8333, 0.5, 0.2293], ["C", 0.0, 0.8333, 0.2293], ["C", 0.0, 0.3333, 0.2293], ["H", 0.1667, 0.6667, 0.2522], ["H", 0.3333, 0.0, 0.2522], ["H", 0.1667, 0.1667, 0.2522], ["H", 0.3333, 0.5, 0.2522], ["H", 0.5, 0.8333, 0.2522], ["H", 0.5, 0.3333, 0.2522], ["H", 0.6667, 0.6667, 0.2522], ["H", 0.8333, 0.0, 0.2522], ["H", 0.6667, 0.1667, 0.2522], ["H", 0.8333, 0.5, 0.2522], ["H", 0.0, 0.8333, 0.2522], ["H", 0.0, 0.3333, 0.2522], ["O", 0.7617, 0.0577, 0.8068], ["O", 0.497, 0.7245, 0.845], ["O", 0.5337, 0.6318, 0.9106], ["Ga", 0.5598, 0.5902, 0.7788], ["Ga", 0.304, 0.7214, 0.925], ["Ga", 0.1141, 0.0935, 0.776], ["Ga", 0.8394, 0.3284, 0.9476], ["O", 0.1581, 0.8254, 0.9634], ["O", 0.5734, 0.9438, 0.706], ["La", 0.6125, 0.9603, 0.6553], ["Ga", 0.8369, 0.7037, 0.7067], ["Ga", 0.4116, 0.2829, 0.8085], ["O", 0.4661, 0.9721, 0.8226], ["Ga", 0.8925, 0.1999, 0.7832], ["N", 0.3017, 0.1132, 0.7844], ["O", 0.8329, 0.7745, 0.6704], ["O", 0.8975, 0.6032, 0.8305], ["Ga", 0.6686, 0.6616, 0.6445], ["Ga", 0.4664, 0.8006, 0.8114], ["N", 0.8274, 0.5319, 0.7242], ["O", 0.0641, 0.1191, 0.9185], ["O", 0.1304, 0.9909, 0.6727], ["N", 0.9631, 0.9111, 0.7905], ["N", 0.2118, 0.5662, 0.9003], ["N", 0.011, 0.4021, 0.7167], ["Ga", 0.3002, 0.3566, 0.739], ["O", 0.6775, 0.3407, 0.9645], ["O", 0.7651, 0.0226, 0.9134], ["O", 0.349, 0.33, 0.9124], ["O", 0.2938, 0.6692, 0.7953], ["O", 0.9886, 0.9742, 0.622], ["O", 0.6973, 0.0323, 0.8636], ["Ga", 0.4764, 0.5402, 0.8429], ["O", 0.6733, 0.3391, 0.6226], ["Ga", 0.527, 0.5751, 0.6995], ["Ga", 0.8443, 0.333, 0.6352], ["O", 0.9896, 0.9837, 0.9664], ["O", 0.1046, 0.4863, 0.8269], ["La", 0.7158, 0.8321, 0.8766], ["Ga", 0.2621, 0.7469, 0.7618], ["N", 0.1409, 0.1646, 0.7343], ["O", 0.2807, 0.707, 0.7234], ["Ga", 0.654, 0.107, 0.8328], ["Ga", 0.4188, 0.0884, 0.756], ["O", 0.3358, 0.8507, 0.6681], ["Ga", 0.9928, 0.8095, 0.6471], ["N", 0.9906, 0.5053, 0.9621], ["O", 0.47, 0.1355, 0.6703], ["O", 0.169, 0.322, 0.9647], ["Ga", 0.1741, 0.6816, 0.6484], ["Ga", 0.7141, 0.441, 0.8357], ["Ga", 0.8034, 0.2027, 0.8843], ["O", 0.2967, 0.4301, 0.8623], ["O", 0.5925, 0.779, 0.7836], ["O", 0.5119, 0.6692, 0.6665], ["O", 0.0015, 0.5035, 0.6218], ["Ga", 0.3035, 0.9991, 0.8184], ["N", 0.6709, 0.8501, 0.9618], ["O", 0.1995, 0.5334, 0.6663], ["O", 0.884, 0.3609, 0.7786], ["Ga", 0.9407, 0.7561, 0.7661], ["Ga", 0.9019, 0.0552, 0.9426], ["O", 0.1957, 0.3573, 0.6229], ["O", 0.7667, 0.3089, 0.911], ["Ga", 0.7786, 0.8902, 0.7999], ["N", 0.8229, 0.1583, 0.9629], ["O", 0.6679, 0.8213, 0.6222], ["O", 0.4212, 0.9231, 0.7656], ["Ga", 0.0675, 0.6283, 0.8121], ["O", 0.7429, 0.6094, 0.7724], ["Ga", 0.222, 0.4533, 0.7971], ["Ga", 0.347, 0.5378, 0.6422], ["Ga", 0.2233, 0.2169, 0.9423], ["Ga", 0.325, 0.0075, 0.6452], ["O", 0.775, 0.3291, 0.6714], ["O", 0.6075, 0.496, 0.8609], ["O", 0.5084, 0.0213, 0.9689], ["N", 0.3476, 0.6618, 0.9604], ["O", 0.8241, 0.6658, 0.6219], ["O", 0.5237, 0.5054, 0.9646], ["Ga", 0.6651, 0.4288, 0.7505], ["Ga", 0.1317, 0.4675, 0.8658], ["O", 0.3171, 0.1549, 0.6233], ["Ga", 0.3532, 0.9998, 0.9457], ["O", 0.5025, 0.4681, 0.7444], ["O", 0.014, 0.6509, 0.673], ["O", 0.9813, 0.8468, 0.7291], ["N", 0.8412, 0.1622, 0.6259], ["Ga", 0.6135, 0.9759, 0.9413], ["O", 0.2309, 0.4615, 0.7572], ["N", 0.4243, 0.9206, 0.9185], ["O", 0.8758, 0.0683, 0.6937], ["O", 0.0787, 0.235, 0.7945], ["O", 0.9946, 0.2765, 0.8734], ["O", 0.3294, 0.1573, 0.8407], ["O", 0.8411, 0.0807, 0.7492], ["O", 0.4983, 0.5159, 0.6222], ["Ga", 0.7275, 0.9379, 0.7208], ["O", 0.3267, 0.6735, 0.6208], ["O", 0.8385, 0.6454, 0.9281], ["O", 0.7312, 0.2851, 0.8498], ["N", 0.0601, 0.6675, 0.7712], ["O", 0.5822, 0.2404, 0.7435], ["O", 0.1446, 0.8237, 0.8261], ["O", 0.9746, 0.9231, 0.863], ["Ga", 0.9521, 0.8084, 0.8315], ["La", 0.1427, 0.1575, 0.8718], ["Ga", 0.5939, 0.3193, 0.6621], ["Ga", 0.9813, 0.2062, 0.7225], ["Ga", 0.38, 0.8914, 0.7062], ["Ga", 0.5232, 0.6689, 0.9498], ["O", 0.6123, 0.4919, 0.6753], ["Ga", 0.3394, 0.4923, 0.9017], ["Ga", 0.9622, 0.4891, 0.7495], ["O", 0.7538, 0.7662, 0.8295], ["O", 0.3015, 0.9939, 0.7232], ["La", 0.0529, 0.1535, 0.6531], ["O", 0.3278, 0.4459, 0.7029], ["O", 0.6054, 0.3541, 0.8034], ["N", 0.3285, 0.1462, 0.9613], ["O", 0.4842, 0.0023, 0.621], ["Ga", 0.987, 0.6633, 0.9476], ["Ga", 0.9071, 0.4778, 0.6933], ["N", 0.1588, 0.8299, 0.6258], ["Ga", 0.1424, 0.0069, 0.7122], ["Ga", 0.2077, 0.5291, 0.7061], ["O", 0.68, 0.739, 0.719], ["N", 0.4083, 0.4626, 0.8053], ["La", 0.6194, 0.4354, 0.92]]}, "definitions": "The barrier for holes is the channel's valence edge less the insulator's, and that for electrons is the insulator's conduction edge less the channel's. By our own rule, the glass's valence edge passes over one filled level for every 20 anions, which in oxides usually puts it 0.2 to 0.7 eV under the highest, and with nitrogen can put it further. Its conduction edge passes over up to as many empty levels that are spread over fewer than ten atoms.", "run_times": ["r²SCAN and HSE06 on the channel's crystal (8 atoms): 8 s on 16 vCPUs (Intel Xeon).", "melt, quench and vibrations of the glass with PET-MAD, 6 runs (123 atoms): 1,243 to 2,451 s each on 4 vCPUs (AMD EPYC, Intel Xeon).", "r²SCAN relaxation of the glass in the DFT code, 6 runs (123 atoms): 199 to 1,903 s each on 16 vCPUs (AMD EPYC, Intel Xeon).", "levels of the glass in the DFT code, once with HSE06 and twice with dielectric-dependent PBE0, 6 runs (123 atoms): 546 to 1,422 s each on 16 vCPUs (AMD EPYC, Intel Xeon).", "melt and quench of the insulator on the channel with PET-MAD, 10 runs (297 atoms): 758 to 3,439 s each on 16 vCPUs (AMD EPYC, Intel Xeon).", "r²SCAN relaxation of the stack in the DFT code, 10 runs (393 atoms): 201 to 845 s each on 16 vCPUs (AMD EPYC, Intel Xeon)."]}